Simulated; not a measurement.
{"formula": "YSc3Ag4", "space_group": "P4/mmm", "property": "optical response and colour of a metal", "method": {"name": "r²SCAN", "program": "dft", "known_error": "In our tests on 21 metals, its reflectance near 633 nm missed the measured one by 4 percentage points in the median, but by 19 to 28 in copper, TiN and AuAl₂, and in an earlier test by 38 in VN."}, "notes": ["The spectrum is that of independent particles, without local fields or spin–orbit coupling. The free electrons' damping isn't calculated, but taken as 0.1 eV. The transitions between bands are smeared by 0.1 eV, and their lifetimes, which would smooth peaks and dips, are left out.", "A reflectance is a flat surface's at normal incidence, and the colour is that of its mirror reflection in daylight. They and ε are means over polarisations. The film is free-standing and has that mean ε, and the sunlight is AM1.5G. The sphere is far smaller than the wavelength, and a value for a range is a mean over photon energy.", "r²SCAN puts the filled d bands of Ag too high, so any transitions from them begin too low, in a true metal by some tenths of an eV.", "The lowest plasmon is taken as the first energy at which ε₁ rises through zero with an ε₂ under 2, or under 5 if that zero is sharp. The strongest peak of energy loss can lie far higher. Over 8 eV ε₁ often grazes zero, so the plasmon can be many eV wide, and another zero could have counted. Its energy hasn't been tested against measurement."], "structure": {"cell": {"a": 3.467, "c": 13.881}, "sites": [["Y", "1a", 0, 0, 0], ["Sc", "1b", 0, 0, 0.5], ["Sc", "2g", 0, 0, 0.258], ["Ag", "2h", 0.5, 0.5, 0.1423], ["Ag", "2h", 0.5, 0.5, 0.3787]], "relaxed_in": "r²SCAN", "starting_structure": "a calculated one from the Alexandria database"}, "values": {"unscreened_plasma_energy_of_free_electrons_eV": 4.88, "least_unscreened_plasma_energy_over_polarisations_eV": 4.46, "polarisation_of_plasmon_and_onset": "across c", "lowest_plasmon_eV": 11.11, "interband_onset_eV": null, "reflectance_percent": {"450 nm": 36, "550 nm": 37, "633 nm": 46, "650 nm": 49}, "permittivity_at_633_nm": {"ε1": -2.5, "ε2": 6.7}, "interband_ε2": {"0.5 eV": 80, "0.75 eV": 31, "1 eV": 12, "1.25 eV": 8.2, "1.5 eV": 7.4, "2 eV": 6.4, "3 eV": 7.5, "5 eV": 5.5}, "plasmonic_quality_−ε1/ε2_at_633_nm": 0.37, "colour_CIELAB": {"L*": 68, "a*": 6, "b*": 4, "C*": 7}, "sunlight_absorbed_by_an_opaque_piece_percent": 40, "daylight_through_a_10_nm_film_percent": 51, "width_of_hyperbolic_range_eV": 0.0, "absorption_of_a_small_sphere_in_water_um2_per_um3": {"400 to 700 nm": 29, "700 to 1350 nm": 9.5}, "mean_interband_ε2_from_800_to_2500_nm": 23}, "ground_state": {"method": "r²SCAN", "program": "dft", "energy_above_hull_meV_per_atom": 6, "magnetic_order": "none"}, "notes_on_the_results": {"notes": ["The free electrons' plasma energy is 4.88 eV (5.1 across c and 4.5 along c). The plasmon is given for light polarised across c, where the crystal conducts best. That polarisation's ε₁ first rises through zero at 2.24 eV, but with an ε₂ of 6.9 that is too damped to count as a plasmon. The lowest zero that is sharp, or has little loss, is the plasmon at 11.11 eV.", "Up to 8 eV, the mean ε₂ of the transitions between bands has local peaks of 7.9 at 2.8 eV and 9.8 at 6.3 eV. For light polarised across c, the ε₂ of the transitions between bands is already over 1 at 0.3 eV, the lowest energy that is looked at, so no onset is given. A clear window, in which it stays under 1 just above the plasmon, is looked for only where the plasmon lies under 5 eV.", "Between 0.5 and 5 eV, a small sphere of it in water absorbs with its most prominent peak at 4.02 eV, where its cross-section for each volume is 51 μm² per μm³ and ε is −0.14 + 4.3i for the polarisation that absorbs most. The sphere's plasmon needs ε₁ near −3.5 and a small ε₂.", "From 3.44 eV to 4.04 eV, ε₁ is negative for one polarisation and positive for another, and that is the widest of several such stretches. But to count as hyperbolic it has to be larger in size than ε₂ in both, and no such range is 0.05 eV wide. Within that stretch it comes nearest at 3.84 eV, where ε is 0.74 + 5.8i across c and −0.56 + 5.6i along c."]}, "run_times": {"this_property": ["r²SCAN single point with independent-particle optics (8 atoms, 392 k-points, 132 bands, k·p interpolation between the k-points): 86 s on 4 vCPUs (AMD EPYC)."]}}